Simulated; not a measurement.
{"step": "HCN* → CN* + H*", "face": "PtSi(011)", "about": "Part of a network of reactions for the thermal atomic layer deposition of PtSi on itself. The slab was cut from the crystal at rev-vdW-DF2's lattice (a = 5.657, b = 3.626, c = 5.967 Å), and is 8.2 Å thick, with its lowest 50% of atoms held and Si outermost. In rev-vdW-DF2 it had the lowest surface energy of 37 endings of 9 low-index faces that aren't polar, each in its smallest cell, at chemical potentials midway between those of the film's equilibria with its two neighbouring solids. In rev-vdW-DF2's tests of this slab with Cl, CO and an adatom, a finer k-mesh than the energies' moved an energy of adsorption by up to 0.02 eV (1.4%), and more held layers by 0.11 eV (9.7%), where the percentages are of those energies' mean size.", "method": "Plane-wave PAW DFT in our DFT code. rev-vdW-DF2 made the structures and vibrations, from starts that learned potentials proposed, and r²SCAN+rVV10, optB88-vdW and RPBE are single points on those structures. optB88-vdW is close kin to rev-vdW-DF2, so their agreement shows little, and RPBE has no dispersion, so it binds large fragments too weakly. A star marks what is adsorbed. Each fragment is alone in its cell on a clean face, where a film that grows is crowded and rough. Energies are electronic, with no zero-point energy unless they say so. The slab is Pt48Si48, with its lowest 48 atoms held, in a cell of 1.58 nm² by 25 Å, with a dipole correction. Its k-mesh is 2×2 shifted for structures and 2×2 shifted for energies, which are extrapolated from a Gaussian smearing of 0.2 eV. Each energy had a search for lower electronic states. rev-vdW-DF2's also tested for a magnet, and the other methods have spin only where it found one. Wavenumbers are with the slab held still, so by the reduced mass the stretch of a bond to one of its atoms is too low, by up to about half where that atom is much the lighter. Reactants and products are each at their lowest found, and apart, from runs that aren't among those timed here. Free molecules and solids were relaxed in rev-vdW-DF2 too, in cells and meshes of their own, and each method has one cutoff for them and the slab. Atoms count as bonded within 1.22 times the sum of their covalent radii plus 0.1 Å, and hollows of different stacking aren't told apart.", "search": "The learned potential PET-MAD began 18 scans and 40 guesses with the bonds half made, and refined the lowest, which it also tried at 24 other places. Another learned potential climbed from 32 copies of the lowest tops. DFT tried 3 of the lowest paths, and a lower one may exist. Moves between sites and conformers are taken to be faster than the step. One calculator jumped between all these structures, which is the likely cause of any warning on its trajectory's energy.", "known_errors": ["Against 15 barriers of small molecules on Ru, Rh, Ir and NiAl, derived from measurements (three are those of functionals that match molecular beams, one of them RPBE), the mean absolute error was 0.41 eV (46% of the mean size) in rev-vdW-DF2, 0.50 (55%) in r²SCAN+rVV10, 0.35 (39%) in optB88-vdW and 0.16 (18%) in RPBE. On average rev-vdW-DF2 put the 7 from the gas 0.56 eV (77%) too low, the 5 splittings on the surface 0.29 eV (31%) too low and the 3 recombinations 0.28 eV (22%) too high. In rev-vdW-DF2, 29 differences between them of over 0.2 eV (0.87 on average) were 58% off, and 86% had the right sign. So rev-vdW-DF2 missed our pass mark (0.2 eV and 25%, with differences under 50% off and 85% right in sign). RPBE met it. Trends between faces are barely tested. No measured case had a halogen, a precursor or a large ligand, or was on Mo or a silicide.", "A random 162 steps were searched again on PET-MAD alone, about three times as hard and from another seed. In rev-vdW-DF2 its top was over 0.1 eV lower (about 14% of a typical barrier) in 24, and that much higher in 11. Only 10 of the lower ones were converged saddles that lead to the products, and those were at most 0.5 eV lower.", "As a test of the program alone, VASP made r²SCAN+rVV10 single points on the same structures for 1099 steps of smaller fragments without spin. Its barriers differed from our DFT code's by a mean 0.004 eV (0.6% of their mean size), and by at most 0.03."], "outcome": "The top is a saddle that was converged on DFT's forces, with a negative curvature along its mode. DFT relaxations from its two sides gave the structures before and after it. Those could stop at 0.05 eV/Å, so either may be a shelf and no true minimum. The saddle's mode hardly changes the reacting C–H distance, so it's mainly another motion, such as a turn, a slide or an approach to the slab.", "top_above_the_reactants_eV": {"rev-vdW-DF2": 0.8, "r²SCAN+rVV10": 0.91, "optB88-vdW": 0.79, "RPBE": 0.8, "range": "0.12 eV, 15% of their mean size (0.12 eV without RPBE)"}, "top_above_the_free_molecule_eV": {"rev-vdW-DF2": -0.36, "r²SCAN+rVV10": -0.49, "optB88-vdW": -0.35, "RPBE": 0.04, "range": "0.53 eV, 171% of their mean size (0.14 eV without RPBE)", "signs": "differ, but only by RPBE's"}, "reaction_energy_eV": {"rev-vdW-DF2": -0.39, "r²SCAN+rVV10": -0.51, "optB88-vdW": -0.45, "RPBE": -0.54, "range": "0.15 eV, 32% of their mean size (0.12 eV without RPBE)", "signs": "agree"}, "rates": {"about": "By transition-state theory, at kT/h over the highest in free energy of the top and the two sides, with no tunnelling, diffusion or count of equivalent paths. Where two fragments meet, a constant is per site, and is to be multiplied by both coverages. The adsorbate's atoms vibrate harmonically on a rigid slab, with imaginary modes and those under 50 cm⁻¹ raised to that, which understates the entropy of what is loosely bound.", "°C": [200, 300, 400], "forward": {"rev-vdW-DF2_zero_point_change_to_the_top_eV": -0.09, "rev-vdW-DF2_prefactor_over_the_top_at_300_°C_per_s": "5.9e+13", "log10_rate_constant_per_s": {"rev-vdW-DF2": [6.0, 7.5, 8.5], "r²SCAN+rVV10": [4.9, 6.6, 7.7], "optB88-vdW": [6.1, 7.6, 8.6], "RPBE": [6.0, 7.5, 8.5], "range": [1.2, 1.0, 0.9], "range_without_RPBE": [1.2, 1.0, 0.9]}}, "backward": {"rev-vdW-DF2_zero_point_change_to_the_top_eV": 0.01, "rev-vdW-DF2_prefactor_over_the_top_at_300_°C_per_s": "4.4e+12", "log10_rate_constant_per_s": {"rev-vdW-DF2": [-0.2, 2.1, 3.7], "r²SCAN+rVV10": [-2.6, 0.1, 2.0], "optB88-vdW": [-0.7, 1.7, 3.3], "RPBE": [-1.8, 0.8, 2.5], "range": [2.4, 2.0, 1.7], "range_without_RPBE": [2.4, 2.0, 1.7]}}, "from_the_gas": {"about": "Of an ideal gas that is trapped at every collision, and then either leaves or takes this step, on 15 sites a nm².", "collisions_per_site_and_s_at_10_Pa": [16000.0, 14000.0, 13000.0], "log10_chance_per_collision": {"rev-vdW-DF2": [0.0, -0.1, -0.3], "r²SCAN+rVV10": [0.0, 0.0, 0.0], "optB88-vdW": [0.0, -0.2, -0.3], "RPBE": [-3.3, -3.1, -3.0], "range": [3.3, 3.1, 3.0], "range_without_RPBE": [0.0, 0.2, 0.3]}}}, "in_rev-vdW-DF2": {"apart": {"HCN*": "C to 1 Si; N to 1 Si", "CN*": "C to 1 Si", "H*": "H to 1 Si"}, "along_the_path": {"before": {"eV_against_the_top_on_the_structures_mesh": -0.19, "parting_C1–H2_Å": 1.07, "bonded": "N to 1 Si"}, "top": {"eV_against_the_top_on_the_structures_mesh": 0.0, "parting_C1–H2_Å": 1.1, "bonded": "N to 1 Si"}, "after": {"eV_against_the_top_on_the_structures_mesh": -0.96, "parting_C1–H2_Å": 4.13, "bonded": "H to 1 Si; N to 1 Si"}}, "at_the_top": {"bonds_to_the_slab_Å": {"N3–Si(s)": [1.88]}, "own_bonds_Å": {"C1–H2": 1.1, "C1–N3": 1.18}, "bader_charge_e": -0.36, "bader_charges_e": {"C1": 0.88, "H2": 0.22, "N3": -1.45}, "work_function_eV": {"clean": 5.07, "with_it": 4.68}, "largest_move_of_a_slab_atom_Å": 0.15, "wavenumbers_cm-1": "170i 73 131 231 292 395 681 1897 2992", "structure_Å": "C1 0.00 0.00 2.42; H2 -0.83 -0.70 2.61; N3 0.68 0.64 1.69; Si(s) 0.78 0.97 -0.15"}}, "notes": ["No barrier was sought between the gas and its adsorbed state."], "run_times": ["a search for a fragment's poses with the learned potential PET-MAD (99 atoms): 216 s on 16 vCPUs (AMD EPYC).", "a search for a step's saddles with the learned potential PET-MAD (99 atoms): 3,009 s on 16 vCPUs (Intel Xeon).", "rev-vdW-DF2 search for a saddle and its ends in our DFT code, with the learned potential PET-MAD choosing the steps, 2 runs (99 atoms): 1,291 to 1,716 s each on 16 vCPUs (Intel Xeon).", "rev-vdW-DF2 relaxation of a slab in our DFT code (96 atoms): 43 s on 16 vCPUs (AMD EPYC).", "rev-vdW-DF2 single point on a slab in our DFT code, with a search for lower electronic states, 3 runs (96 to 99 atoms): 25 to 324 s each on 16 vCPUs (AMD EPYC).", "r²SCAN+rVV10 single point on a slab in our DFT code, with a search for lower electronic states, 2 runs (96 to 99 atoms): 137 to 302 s each on 16 vCPUs (AMD EPYC, Intel Xeon).", "optB88-vdW single point on a slab in our DFT code, with a search for lower electronic states, 2 runs (96 to 99 atoms): 38 to 42 s each on 16 vCPUs (AMD EPYC).", "RPBE single point on a slab in our DFT code, with a search for lower electronic states, 2 runs (96 to 99 atoms): 25 to 33 s each on 16 vCPUs (AMD EPYC).", "searches for saddles and their ends with a learned potential, and not DFT (99 atoms): 31 s on one shared H100.", "rev-vdW-DF2 force constants of an adsorbate by finite differences in our DFT code (99 atoms): 535 s on 16 vCPUs (Intel Xeon)."]}